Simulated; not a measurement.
{"formula": "ScPO4", "space_group": "I4_1/amd", "property": "relaxed structure and ground state", "method": {"name": "revPBE", "program": "dft", "in_general": "The crystal is relaxed with density functional theory in a plane-wave PAW code, using revPBE, a GGA functional, with spin. DFT starts from a learned potential's guess (PET-MAD or PET-OMat) where that lies near the starting structure, and from the starting structure too where the guess goes far. A few collinear magnetic orders are tried wherever a moment survives, and the relaxation keeps the starting symmetry unless such an order lowers it. All this is at 0 K, for perfectly ordered crystals, without zero-point energy, spin–orbit coupling, a Hubbard U or long-range dispersion forces."}, "values": {"volume_Å3_per_atom": 11.07, "density_g_per_cm3": 3.5, "formation_energy_eV_per_atom": -2.7, "band_gap_eV": 4.45, "least_direct_gap_eV": 4.61, "magnetic_order": "none"}, "structure": {"origin_choice": 2, "cell": {"a": 6.744, "c": 5.839}, "sites": [["Sc", "4a", 0, 0.75, 0.125], ["P", "4b", 0, 0.25, 0.375], ["O", "16h", 0, 0.072, 0.2048]], "relaxed_in": "revPBE", "starting_structure": "a measured one from the Crystallography Open Database", "before_relaxation": {"space_group": "I4_1/amd", "origin_choice": 2, "cell": {"a": 6.589, "c": 5.806}, "sites": [["Sc", "4a", 0, 0.75, 0.125], ["P", "4b", 0, 0.25, 0.375], ["O", "16h", 0, 0.07, 0.2067]]}}, "measured": ["Measured at an unlisted temperature: a = 6.589 Å and c = 5.806 Å (Bernhard et al., American Mineralogist 83, 625, 1998; COD 9001949). The relaxed volume is 5.4% larger. In the measured cell, the relaxed fractional coordinates put every atom within 0.02 Å of its measured place."], "notes_on_the_results": {"notes": ["Relaxed ScPO₄: space group I4_1/amd, 12 atoms in the primitive cell, 11.07 Å³ per atom, 3.50 g/cm³", "Neighbours: Sc has 8 O (4 at 2.22 and 4 at 2.27 Å) [distorted ScO₈ triangular dodecahedron]. P has 4 O at 1.56 Å. O has 1 P at 1.56 Å and 2 Sc at 2.22 and 2.27 Å. The shortest Sc–Sc distance is 3.67 Å.", "Formation energy: −2.700 eV per atom, from hcp Sc (space group P6_3/mmc, ferromagnetic in revPBE, unlike the real metal), black P (space group Cmce; measured enthalpies usually start from red P or else from white P, which lies higher) and O₂ molecules.", "Magnetism: no moments survive from a start with parallel spins.", "Band gap (revPBE): 4.45 eV, indirect, from a point near k = (0, 0, 0.17) to a point near k = (0.57, 0.43, 0.43). The least direct gap is 4.61 eV, at a point near k = (0, 0, 0.16). Here k is in the reciprocal axes of the conventional cell."]}, "run_times": {"this_calculation": ["revPBE single point, 2 runs (12 atoms): 5 s (7×7×7 k-mesh) and 6 s (72 k-points, spin-polarised) on 4 vCPUs (Intel Xeon).", "revPBE relaxation (12 atoms, 72 k-points, 7 steps): 7 s on 4 vCPUs (Intel Xeon).", "revPBE single point with band energies, 2 runs (12 atoms, 4×4×4 k-mesh): 5 s (bands at 22 k-points) and 6 s (bands at 51 k-points) on 4 vCPUs (Intel Xeon).", "Together these used 1.9 vCPU-minutes."]}}